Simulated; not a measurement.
{"formula": "AgCl", "space_group": "Fm-3m", "property": "relaxed structure and ground state", "method": {"name": "r²SCAN0", "program": "dft", "in_general": "The crystal is relaxed with density functional theory in a plane-wave PAW code, using r²SCAN0, a hybrid of r²SCAN with a quarter of exact exchange, with spin. DFT starts from a learned potential's guess (PET-MAD or PET-OMat) where that lies near the starting structure, and from the starting structure too where the guess goes far. A few collinear magnetic orders are tried wherever a moment survives, and the relaxation keeps the starting symmetry unless such an order lowers it. All this is at 0 K, for perfectly ordered crystals, without zero-point energy, spin–orbit coupling, a Hubbard U or long-range dispersion forces. Here r²SCAN relaxes each crystal first and searches its magnetic orders. r²SCAN0 then relaxes it again on a coarser k-mesh, and its energy is corrected to the usual mesh by the change that r²SCAN shows between the two. In HSE06, where we tested it, that leaves an error of about 2 meV per atom in an insulator, and up to 20 in a metal. Where both functionals give a crystal no moments and a gap of over 0.15 eV, and r²SCAN shows that the coarser mesh displaces its structure, that is corrected in the same way."}, "structure": {"cell": {"a": 5.561}, "sites": [["Ag", "4a", 0, 0, 0], ["Cl", "4b", 0.5, 0.5, 0.5]], "relaxed_in": "r²SCAN0", "starting_structure": "a measured one from the Crystallography Open Database", "before_relaxation": {"space_group": "Fm-3m", "cell": {"a": 5.546}, "sites": [["Ag", "4a", 0, 0, 0], ["Cl", "4b", 0.5, 0.5, 0.5]]}}, "values": {"volume_Å3_per_atom": 21.5, "density_g_per_cm3": 5.53, "formation_energy_eV_per_atom": -0.757, "band_gap_eV": 3.49, "least_direct_gap_eV": 5.6, "magnetic_order": "none"}, "measured": ["Measured at an unlisted temperature: a = 5.546 Å (Hull and Keen, Physical Review B, 1999; COD 9011666). The relaxed volume is 0.8% larger."], "notes_on_the_results": {"notes": ["Relaxed AgCl: space group Fm-3m, 2 atoms in the primitive cell, 21.50 Å³ per atom, 5.53 g/cm³", "Neighbours: Ag has 6 Cl at 2.78 Å [AgCl₆ octahedron]. Cl has 6 Ag at 2.78 Å. The shortest Ag–Ag distance is 3.93 Å.", "Formation energy: −0.757 eV per atom, from fcc Ag (space group Fm-3m) and Cl₂ molecules.", "Magnetism: no moments.", "r²SCAN had relaxed the crystal to 21.32 Å³ per atom.", "Band gap (r²SCAN0): 3.49 eV, indirect, from L to Γ. The least direct gap is 5.60 eV, at a point near k = (0.1, 0.1, 0). On this structure r²SCAN's gap is 1.48 eV, and its least direct gap is 3.53 eV. Here k is in the reciprocal axes of the conventional cell."]}, "run_times": {"this_calculation": ["r²SCAN single point, 4 runs (2 atoms): from 2 s (6×6×6 k-mesh, spin-polarised) to 4 s (1,024 k-points) on 4 vCPUs (Intel Xeon), summing to 11 s.", "r²SCAN relaxation (2 atoms, 6×6×6 k-mesh, 4 steps): 1 s on 4 vCPUs (AMD EPYC 9R45).", "r²SCAN0 relaxation (2 atoms, 5×5×5 k-mesh, 3 steps): 36 s on 16 vCPUs (Intel Xeon).", "r²SCAN single point with band energies, 6 runs (2 atoms, 6×6×6 k-mesh): from 1 s (bands at 68 k-points) to 4 s (bands at 15 k-points) on 4 vCPUs (Intel Xeon), summing to 14 s.", "r²SCAN0 single point with band energies (2 atoms, 7×7×7 k-mesh, bands at 2 k-points): 7 s on 16 vCPUs (Intel Xeon).", "Together these used 13 vCPU-minutes."]}}